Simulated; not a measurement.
{"formula": "Sc6RuZn5", "space_group": "Cmmm", "property": "Mössbauer parameters", "of": {"nucleus": "99Ru"}, "method": {"name": "r²SCAN", "program": "dft", "known_error": "In our tests its isomer shifts missed 11 measured ones by 0.06 mm/s on average, of a range of 1.9."}, "notes": ["The parameters are for atoms at rest. Velocities are for the γ ray of 89.4 keV. The coupling is eQVzz, for the excited level's tabulated quadrupole moment Q of +231 mb (Stone, IAEA, INDC(NDS)-0833, 2021).", "The isomer shift is against Ru metal, from the density at the nucleus by a straight line that is fitted to the measured shifts of 11 sites. Four of those are complex ions, which we calculated in salts of our own choice. We haven't compared this nucleus's calculated couplings with measured ones."], "caution": "Some of these results are doubtful; see the notes after them.", "values": {"sites": {"Ru": {"isomer_shift_mm_per_s": 0.07, "quadrupole_coupling_mm_per_s": -0.02}}}, "structure": {"cell": {"a": 4.659, "b": 13.97, "c": 6.663}, "sites": [["Sc", "4k", 0, 0, 0.2404], ["Sc", "8n", 0, 0.3375, 0.2435], ["Ru", "2b", 0.5, 0, 0], ["Zn", "2c", 0.5, 0, 0.5], ["Zn", "4i", 0, 0.167, 0], ["Zn", "4j", 0, 0.1677, 0.5]], "relaxed_in": "r²SCAN", "starting_structure": "a calculated one from the Alexandria database"}, "ground_state": {"method": "r²SCAN", "program": "dft", "energy_above_hull_meV_per_atom": 0, "magnetic_order": "none"}, "notes_on_the_results": {"notes": ["At Ru, a coarser mesh of k-points changes the quadrupole coupling by 0.01 mm/s.", "So its gradient, in 10²¹ V/m², isn't given as a value: Vzz = −0.199 along a and η = 0.47.", "By Löwdin's projections, Ru's d orbitals hold 7.63 electrons, and dxy + dx²−y² − (dxz + dyz)/2 − dz² is 0.00, with z along the axis of Vzz. These counts move charge from anions to cations, so they compare only between sites with like neighbours, and to about 0.03 electron. A positive imbalance makes Vzz more positive, but uneven p orbitals, which aren't counted, often outweigh it."]}, "run_times": {"this_property": ["r²SCAN single point with electric field gradients, 2 runs (12 atoms): 14 s (432 k-points) and 23 s (900 k-points) on 16 vCPUs (AMD EPYC).", "r²SCAN single point (12 atoms, 432 k-points): 13 s on 16 vCPUs (AMD EPYC).", "Together these used 13 vCPU-minutes."]}}